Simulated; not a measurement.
{"formula": "LaAg2BiS4", "space_group": "P2/m", "property": "elastic stiffness", "method": {"name": "r²SCAN, from the stresses under strains of about 1% with the atoms relaxed, at 0 K", "program": "dft", "known_error": "In our tests of r²SCAN on semiconductors and insulators without moments, the bulk modulus was typically 6% from the measured one (167 crystals), and the shear modulus 4%, mostly too high (57)."}, "notes": ["The constants are the independent ones, in Voigt's notation, with x along a and y in the plane of a and b.", "The first three moduli are a polycrystal's, as Hill's means of Reuss's and Voigt's bounds, and they give the sound speeds and the Debye temperature. The hydrostatic bulk modulus is a single crystal's, in the limit of zero pressure. The minimum conductivity is Cahill's estimate of what vibrations alone would carry in the same solid fully disordered, at high temperature, and isn't the crystal's.", "An elastically stable crystal can still have unstable vibrations.", "The values leave out spin–orbit coupling.", "The remaining notes are on the crystal's structure and ground state.", "r²SCAN puts Cu's and Ag's filled d levels too high, so such a compound's gap is typically 0.6 to 1.1 eV too narrow, and can close.", "With spin–orbit coupling a gap in r²SCAN is usually too narrow, so it needn't be nearer the real one than the gap without."], "caution": "Some of these results are doubtful; see the notes after them.", "values": {"bulk_modulus_GPa": 63.3, "shear_modulus_GPa": 14.8, "young_modulus_GPa": 41.3, "poisson_ratio": 0.39, "elastically_stable": true, "elastic_constants_GPa": {"C11": 65.8, "C12": 51.8, "C13": 48.2, "C22": 116, "C23": 53.9, "C33": 106, "C44": 16.9, "C55": 12.9, "C66": 15.0, "C15": 2.6, "C25": -7.0, "C35": -5.7, "C46": -10.5}, "density_g_per_cm3": 6.28, "hydrostatic_bulk_modulus_GPa": 60.5, "bulk_modulus_bounds_GPa": [60.5, 66.2], "shear_modulus_bounds_GPa": [11.8, 17.9], "universal_anisotropy_index": 2.7, "bulk_over_shear_modulus": 4.27, "young_moduli_along_x_y_z_GPa": [32.1, 66.8, 65.0], "linear_compressibilities_along_x_y_z_per_TPa": [11.0, 2.19, 3.31], "longitudinal_sound_speed_km_per_s": 3.64, "transverse_sound_speed_km_per_s": 1.54, "mean_sound_speed_km_per_s": 1.74, "debye_temperature_K": 182, "minimum_lattice_thermal_conductivity_W_per_m_K": 0.46}, "structure": {"cell": {"a": 6.639, "b": 4.141, "c": 7.183, "beta": 112.1}, "sites": [["Ag", "1a", 0, 0, 0], ["Ag", "1f", 0, 0.5, 0.5], ["La", "1e", 0.5, 0.5, 0], ["Bi", "1g", 0.5, 0, 0.5], ["S", "2m", 0.2467, 0, 0.7399], ["S", "2n", 0.2418, 0.5, 0.2483]], "relaxed_in": "r²SCAN", "starting_structure": "a calculated one from the Alexandria database"}, "ground_state": {"method": "r²SCAN", "program": "dft", "energy_above_hull_meV_per_atom": 59, "magnetic_order": "none"}, "notes_on_the_results": {"notes": ["The crystal is so anisotropic that its polycrystal's shear modulus, and what follows from that, is only a rough guide."]}, "run_times": {"this_property": ["r²SCAN relaxation in a fixed cell for the elastic constants, 7 runs (8 atoms, 96 k-points, 3 steps): 9 to 11 s each on 16 vCPUs (AMD EPYC), summing to 69 s.", "r²SCAN relaxation in a fixed cell for the elastic constants, 2 runs (8 atoms, 96 k-points, 3 steps): 20 s each on 4 vCPUs (AMD EPYC).", "Together these used 21 vCPU-minutes."]}}